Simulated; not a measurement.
{"formula": "SrMgF4", "space_group": "P2_1", "property": "relaxed structure and ground state", "method": {"name": "optB86b-vdW", "program": "VASP 6.6.1", "in_general": "The crystal is relaxed with density functional theory in VASP, a plane-wave PAW code, using optB86b-vdW, a nonlocal van der Waals functional, with spin. DFT starts from a learned potential's guess (PET-MAD or PET-OMat) where that lies near the starting structure, and from the starting structure too where the guess goes far. A few collinear magnetic orders are tried wherever a moment survives, and the relaxation keeps the starting symmetry unless such an order lowers it. All this is at 0 K, for perfectly ordered crystals, without zero-point energy, spin–orbit coupling or a Hubbard U. VASP gives the energies, forces and stresses, and our own optimiser moves the atoms and the cell, with the stress corrected for the finite cutoff."}, "structure": {"cell": {"a": 7.504, "b": 16.968, "c": 7.822, "beta": 104.98}, "sites": [["Sr", "2a", 0.1564, 0, 0.1629], ["Sr", "2a", 0.1489, 0.6702, 0.6593], ["Sr", "2a", 0.167, 0.3349, 0.6649], ["Sr", "2a", 0.1822, 0.6813, 0.1677], ["Sr", "2a", 0.2162, 0.0198, 0.6838], ["Sr", "2a", 0.2318, 0.3552, 0.1825], ["Mg", "2a", 0.3263, 0.86, 0.4562], ["Mg", "2a", 0.326, 0.8573, 0.9555], ["Mg", "2a", 0.3323, 0.1939, 0.9603], ["Mg", "2a", 0.3394, 0.193, 0.4558], ["Mg", "2a", 0.3383, 0.5248, 0.4622], ["Mg", "2a", 0.343, 0.5255, 0.9584], ["F", "2a", 0.0881, 0.9206, 0.8687], ["F", "2a", 0.0946, 0.5842, 0.3846], ["F", "2a", 0.0979, 0.9256, 0.4311], ["F", "2a", 0.1001, 0.2598, 0.9301], ["F", "2a", 0.1136, 0.2606, 0.372], ["F", "2a", 0.1115, 0.5896, 0.9147], ["F", "2a", 0.1591, 0.7656, 0.4287], ["F", "2a", 0.171, 0.1003, 0.3993], ["F", "2a", 0.171, 0.4338, 0.9014], ["F", "2a", 0.1785, 0.0988, 0.9411], ["F", "2a", 0.2143, 0.4253, 0.4477], ["F", "2a", 0.2107, 0.7557, 0.9083], ["F", "2a", 0.269, 0.1904, 0.6906], ["F", "2a", 0.2705, 0.8586, 0.1925], ["F", "2a", 0.3371, 0.5486, 0.71], ["F", "2a", 0.3506, 0.5055, 0.2119], ["F", "2a", 0.3853, 0.8709, 0.7198], ["F", "2a", 0.3894, 0.2079, 0.2207], ["F", "2a", 0.4196, 0.973, 0.4527], ["F", "2a", 0.4232, 0.9683, 0.0075], ["F", "2a", 0.4306, 0.3061, 0.9465], ["F", "2a", 0.4343, 0.6342, 0.4427], ["F", "2a", 0.4526, 0.2981, 0.5301], ["F", "2a", 0.4529, 0.6302, 0.0433]], "relaxed_in": "optB86b-vdW", "starting_structure": "a measured one from the Crystallography Open Database", "before_relaxation": {"space_group": "P2_1", "cell": {"a": 7.493, "b": 16.925, "c": 7.825, "beta": 105.04}, "sites": [["Sr", "2a", 0.1619, 0, 0.1651], ["Sr", "2a", 0.1635, 0.6701, 0.6649], ["Sr", "2a", 0.1692, 0.3342, 0.6655], ["Sr", "2a", 0.1836, 0.6773, 0.1689], ["Sr", "2a", 0.2084, 0.0159, 0.6802], ["Sr", "2a", 0.2217, 0.3509, 0.1805], ["Mg", "2a", 0.329, 0.8571, 0.4579], ["Mg", "2a", 0.3296, 0.8553, 0.9568], ["Mg", "2a", 0.3317, 0.1908, 0.9597], ["Mg", "2a", 0.3367, 0.1904, 0.4568], ["Mg", "2a", 0.3366, 0.5228, 0.4621], ["Mg", "2a", 0.3408, 0.523, 0.9577], ["F", "2a", 0.0934, 0.9186, 0.8749], ["F", "2a", 0.0952, 0.5835, 0.3906], ["F", "2a", 0.0993, 0.922, 0.4246], ["F", "2a", 0.1006, 0.2561, 0.9221], ["F", "2a", 0.1079, 0.2565, 0.3804], ["F", "2a", 0.1103, 0.5874, 0.9095], ["F", "2a", 0.1631, 0.7637, 0.4274], ["F", "2a", 0.1717, 0.0972, 0.4035], ["F", "2a", 0.1715, 0.4314, 0.9036], ["F", "2a", 0.1778, 0.0958, 0.9344], ["F", "2a", 0.2035, 0.4248, 0.4416], ["F", "2a", 0.2036, 0.7564, 0.9114], ["F", "2a", 0.2838, 0.1893, 0.6962], ["F", "2a", 0.2872, 0.8586, 0.1963], ["F", "2a", 0.3337, 0.5418, 0.7102], ["F", "2a", 0.3437, 0.5101, 0.2099], ["F", "2a", 0.3753, 0.867, 0.719], ["F", "2a", 0.3776, 0.2042, 0.2174], ["F", "2a", 0.4252, 0.97, 0.4613], ["F", "2a", 0.4286, 0.966, 0.0008], ["F", "2a", 0.4302, 0.3029, 0.9537], ["F", "2a", 0.4351, 0.6329, 0.4534], ["F", "2a", 0.4467, 0.297, 0.5192], ["F", "2a", 0.4481, 0.6293, 0.0251]]}}, "values": {"volume_Å3_per_atom": 13.36, "density_g_per_cm3": 3.89, "formation_energy_eV_per_atom": -3.884, "band_gap_eV": 6.83, "least_direct_gap_eV": 6.83, "magnetic_order": "none"}, "measured": ["Measured at 298 K: a = 7.493 Å, b = 16.925 Å, c = 7.825 Å and β = 105.04° (Ishizawa et al., Acta Crystallographica C, 2001; COD 2012071). The relaxed volume is 0.4% larger. In the measured cell, the relaxed fractional coordinates put every atom within 0.14 Å of its measured place."], "notes_on_the_results": {"notes": ["Relaxed SrMgF₄: space group P2_1, 72 atoms in the primitive cell, 13.36 Å³ per atom, 3.89 g/cm³", "Neighbours: Sr1 and Sr3 have 9 F at 2.38 to 2.69 Å. Sr2 has 10 F (7 at 2.38 to 2.61 and 3 at 3.11 to 3.41 Å) and 2 Mg at 3.41 and 3.44 Å [1 more F at 3.61 Å]. Sr4 has 9 F (7 at 2.45 to 2.62 and 2 at 2.97 to 3.08 Å) [1 more F at 3.22 Å]. Sr5 has 10 F at 2.49 to 3.15 Å [1 more F at 3.39 Å]. Sr6 has 10 F at 2.42 to 2.96 Å. Mg1, Mg2, Mg3, Mg4, Mg5 and Mg6 have 6 F at 1.92 to 2.05 Å [MgF₆ octahedron, angles 76 to 103°]. F1, F2, F3, F4, F5, F6, F7, F8 and F9 have 1 Mg at 1.99 to 2.04 Å and 3 Sr at 2.44 to 2.64 Å. F10 has 1 Mg at 1.97 Å and 3 Sr (1 at 2.45, 1 at 2.49 and 1 at 2.97 Å). F11 and F12 have 1 Mg at 1.92 Å and 2 Sr at 2.38 to 2.45 Å. F13 and F14 have 2 Mg at 2.00 to 2.04 Å (152 to 157° apart) and 2 Sr (1 at 2.54 to 2.56 and 1 at 2.92 to 3.08 Å). F15, F22 and F24 have 2 Mg at 1.95 to 2.01 Å (137 to 157° apart) and 1 Sr at 2.47 to 2.62 Å. F16 has 2 Mg at 2.00 and 2.01 Å (160° apart) and 3 Sr (1 at 2.69, 1 at 3.15 and 1 at 3.22 Å). F17, F19, F20, F21 and F23 have 2 Mg at 1.94 to 2.05 Å (134 to 153° apart) and 2 Sr at 2.60 to 2.96 Å. F18 has 2 Mg at 1.98 and 1.99 Å (153° apart) and 2 Sr at 2.75 and 3.41 Å. The shortest Sr–Mg distance is 3.32 Å, Mg–Mg 3.69 Å and Sr–Sr 3.90 Å.", "Formation energy: −3.884 eV per atom, from fcc Sr (space group Fm-3m), hcp Mg (space group P6_3/mmc) and F₂ molecules.", "Magnetism: no moments survive from a start with parallel spins.", "Band gap (optB86b-vdW): 6.83 eV, direct, at Γ."]}, "run_times": {"this_calculation": ["The learned potential PET-MAD, first guess at the structure, which DFT may not use (72 atoms): 14 s on 4 vCPUs (Intel Xeon).", "VASP, optB86b-vdW single point, 2 runs (72 atoms): 29 min (20 k-points) and 41 min (6 k-points, spin-polarised, light settings) on 32 vCPUs (AMD EPYC).", "The learned potential PET-OMat, finite-difference Hessian to precondition DFT's relaxation (72 atoms): 43 s on 4 vCPUs (AMD EPYC).", "VASP, optB86b-vdW relaxation (72 atoms, 6 k-points, 5 steps): 45 min on 32 vCPUs (AMD EPYC).", "VASP, optB86b-vdW single point with band energies (72 atoms, 12 k-points, bands at 47 k-points): 70 min on 32 vCPUs (AMD EPYC).", "Together these used 99 vCPU-hours."]}}